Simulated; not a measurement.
{"formula": "CaP4O11", "space_group": "Cmce", "property": "band gap", "method": {"name": "HSE06, without phonons or spin–orbit coupling, but for the values that name the coupling", "program": "dft"}, "notes": ["Coordinates of k are in the reciprocal axes of the conventional cell."], "values": {"band_gap_eV": 7.41, "gap_type": "direct", "valence_top_at": "Γ", "conduction_bottom_at": "Γ", "least_direct_gap_eV": 7.41, "band_gap_with_spin_orbit_eV": 7.41}, "structure": {"cell": {"a": 12.715, "b": 12.182, "c": 12.708}, "sites": [["Ca", "8f", 0, 0.2335, 0.0281], ["P", "8d", 0.1792, 0, 0], ["P", "8f", 0, 0.094, 0.2876], ["P", "16g", 0.1736, 0.0619, 0.6622], ["O", "8e", 0.25, 0.3905, 0.25], ["O", "8f", 0, 0.1339, 0.3969], ["O", "8f", 0, 0.1667, 0.1958], ["O", "16g", 0.0979, 0.0096, 0.2697], ["O", "16g", 0.1251, 0.1047, 0.9788], ["O", "16g", 0.1266, 0.1502, 0.601], ["O", "16g", 0.2386, 0.0238, 0.403]], "relaxed_in": "r²SCAN", "starting_structure": "a calculated one from the Materials Project"}, "ground_state": {"method": "r²SCAN", "program": "dft", "energy_above_hull_meV_per_atom": 0, "band_gap_eV": 6.27, "magnetic_order": "none"}, "notes_on_the_results": {"notes": ["The valence bands are as high at the zone-boundary point k = (0, 0, 0.5), to within 0.01 eV.", "Spin–orbit coupling doesn't change the gap in r²SCAN on this structure, and so is taken not to change HSE06's."], "on_the_method": {"known_error": "In our tests on 19 crystals other than halides to which it gave over 6 eV, HSE06 missed the measured gap, mostly an edge of absorption, by 0.65 eV on average, and was usually too narrow."}}, "run_times": {"this_property": ["HSE06 single point with band energies (64 atoms, 8 k-points, bands at 3 k-points): 40 s on 32 vCPUs (Intel Xeon).", "r²SCAN+SOC single point with band energies (64 atoms, 16 k-points, with a search for the band edges over many further k-points): 55 s on 16 vCPUs (AMD EPYC).", "Together these used 36 vCPU-minutes.", "Of these, the runs added for a study of the band edges with spin–orbit coupling (methods run: r²SCAN+SOC) used 15 vCPU-minutes.", "A calculation may also rest on runs that weren't added for it."]}}